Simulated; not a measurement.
{"formula": "Hf2NbFe", "space_group": "P4/mmm", "property": "Bader charges", "method": {"name": "r²SCAN, with Bader's analysis of the density", "program": "our DFT code", "known_error": "In our tests on over 100 crystals, our DFT code's and VASP's mean charges of an element differed by 0.01 e in the median, and by about 0.3 e at most, in perchlorates, where our DFT code's match a calculation with all the electrons."}, "notes": ["A Bader charge is not an oxidation state: in a salt it's usually smaller, and in an alloy it also counts how the atoms share the space.", "Our own script averages the atoms' charges, and gives any maximum of the density on a bond between two like atoms of a non-metal or metalloid to those atoms.", "Electrons between the atoms, as in an electride, count as an atom's unless the density has a maximum there.", "The values leave out spin–orbit coupling.", "The remaining notes are on the crystal's structure and ground state.", "r²SCAN puts the magnetic metals Cr, Fe and Co too low in energy beside many of their compounds, so one that has been made can seem unstable, most of all where that element is among its competing phases.", "r²SCAN can give a metal moments that are too large, or that the real one lacks, and can choose the wrong order."], "structure": {"cell": {"a": 3.166, "c": 7.132}, "sites": [["Hf", "2g", 0, 0, 0.284], ["Nb", "1c", 0.5, 0.5, 0], ["Fe", "1d", 0.5, 0.5, 0.5]], "relaxed_in": "r²SCAN", "starting_structure": "a calculated one from the Alexandria database"}, "values": {"mean_charges_e": {"Hf": 0.98, "Nb": -0.59, "Fe": -1.38}, "mean_basin_volumes_Å3": {"Hf": 15.7, "Nb": 22.3, "Fe": 17.8}}, "ground_state": {"method": "r²SCAN", "program": "our DFT code", "energy_above_hull_meV_per_atom": 98, "magnetic_order": "ferromagnetic"}, "run_times": {"this_property": ["Our DFT code, r²SCAN single point with Bader charges (4 atoms, 3,600 k-points, spin-polarised): 2.2 min on 4 vCPUs (AMD EPYC)."]}}